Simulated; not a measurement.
{"formula": "ScMg2Rh4In", "space_group": "P4/mmm", "property": "optical response and colour of a metal", "method": {"name": "r²SCAN", "program": "dft", "known_error": "In our tests on 21 metals, its reflectance near 633 nm missed the measured one by 4 percentage points in the median, but by 19 to 28 in copper, TiN and AuAl₂, and in an earlier test by 38 in VN."}, "notes": ["The spectrum is that of independent particles, without local fields or spin–orbit coupling. The free electrons' damping isn't calculated, but taken as 0.1 eV. The transitions between bands are smeared by 0.1 eV, and their lifetimes, which would smooth peaks and dips, are left out.", "A reflectance is a flat surface's at normal incidence, and the colour is that of its mirror reflection in daylight. They and ε are means over polarisations. The film is free-standing and has that mean ε, and the sunlight is AM1.5G. The sphere is far smaller than the wavelength, and a value for a range is a mean over photon energy.", "The lowest plasmon is taken as the first energy at which ε₁ rises through zero with an ε₂ under 2, or under 5 if that zero is sharp. The strongest peak of energy loss can lie far higher. Over 8 eV ε₁ often grazes zero, so the plasmon can be many eV wide, and another zero could have counted. Its energy hasn't been tested against measurement."], "structure": {"cell": {"a": 4.439, "c": 6.32}, "sites": [["Sc", "1a", 0, 0, 0], ["Mg", "1b", 0, 0, 0.5], ["Mg", "1c", 0.5, 0.5, 0], ["Rh", "4i", 0, 0.5, 0.2488], ["In", "1d", 0.5, 0.5, 0.5]], "relaxed_in": "r²SCAN", "starting_structure": "a guess, made by putting other elements into another crystal's structure, and relaxing or resizing it with learned potentials"}, "values": {"unscreened_plasma_energy_of_free_electrons_eV": 5.02, "least_unscreened_plasma_energy_over_polarisations_eV": 4.78, "polarisation_of_plasmon_and_onset": "none, as they are those of the mean ε", "lowest_plasmon_eV": 14.39, "interband_onset_eV": null, "reflectance_percent": {"450 nm": 48, "550 nm": 55, "633 nm": 55, "650 nm": 55}, "permittivity_at_633_nm": {"ε1": -1.7, "ε2": 19}, "interband_ε2": {"0.5 eV": 33, "0.75 eV": 28, "1 eV": 28, "1.25 eV": 25, "1.5 eV": 20, "2 eV": 19, "3 eV": 10, "5 eV": 9.8}, "plasmonic_quality_−ε1/ε2_at_633_nm": 0.09, "colour_CIELAB": {"L*": 79, "a*": -2, "b*": 6, "C*": 7}, "sunlight_absorbed_by_an_opaque_piece_percent": 42, "daylight_through_a_10_nm_film_percent": 26, "width_of_hyperbolic_range_eV": 0.0, "absorption_of_a_small_sphere_in_water_um2_per_um3": {"400 to 700 nm": 19, "700 to 1350 nm": 6.2}, "mean_interband_ε2_from_800_to_2500_nm": 26}, "ground_state": {"method": "r²SCAN", "program": "dft", "energy_above_hull_meV_per_atom": 0, "magnetic_order": "none"}, "notes_on_the_results": {"notes": ["The free electrons' plasma energy is 5.02 eV (5.1 across c and 4.8 along c). The mean ε₁ first rises through zero at 3.38 eV, but with an ε₂ of 9.4 that is too damped to count as a plasmon. The lowest zero that is sharp, or has little loss, is the plasmon at 14.39 eV.", "The mean ε₂ of the transitions between bands is already over 1 at 0.3 eV, the lowest energy that is looked at, so no onset is given. A clear window, in which it stays under 1 just above the plasmon, is looked for only where the plasmon lies under 5 eV.", "At 633 nm, by axis, ε is −3.4 + 18i across c and 1.6 + 23i along c.", "The absorption of a small sphere of it in water has no strong, clear peak between 0.5 and 5 eV, but rises to 50 μm² per μm³ by 5 eV. The sphere's plasmon needs ε₁ near −3.5 and a small ε₂.", "From 3.18 eV to 3.84 eV, ε₁ is negative for one polarisation and positive for another, and that is the widest of several such stretches. But to count as hyperbolic it has to be larger in size than ε₂ in both, and no such range is 0.05 eV wide. Within that stretch it comes nearest at 3.59 eV, where ε is 0.86 + 9.1i across c and −0.79 + 8.6i along c."]}, "run_times": {"this_property": ["r²SCAN single point with independent-particle optics (8 atoms, 490 k-points, 245-point k-mesh for the optics, 121 bands, k·p interpolation between the k-points): 57 s on 4 vCPUs (AMD EPYC)."]}}